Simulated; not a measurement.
{"formula": "KGdGeS4", "space_group": "P2_1", "property": "surface energy and band edges", "of": {"face": "(1 0 -1)", "termination": "Gd, with S at 0.12 Å beneath it as cut"}, "method": {"name": "r²SCAN+rVV10 on a slab, with HSE06 for the band edges that are marked so", "program": "dft", "known_error": "Magnets with a gap are untested, and on ten faces of other crystals ionisation energies were on average 0.8 eV too low in r²SCAN and 0.4 eV off in HSE06, and up to 1.7 and 1.1 too low."}, "notes": ["The slab was started in the crystal's magnetic order, and no other was tried at the face.", "The band edges are the crystal's own, and leave out the face's states in the gap.", "The moments are sizes, for each element's outermost atoms, however deep those lie. Each is within a sphere whose radius is about 0.4 of its atom's shortest bond, so a change in that bond at the face changes the value by that alone.", "The cut breaks 6.7 Gd–S (2.84 to 2.90 Å) and 3.3 K–S (3.18 Å) bonds per nm², for the two new faces together.", "The slab's atoms weren't shaken in DFT, so any distortion that orders the orbitals at the face may have been missed. In our tests with a U on six faces whose ions have a choice of orbitals, shaking lowered two surface energies, by 12 and 23%.", "The slab is bare and stoichiometric. A learned potential (PET-OMat, with Tb for Gd) chose its cut and starting positions, from which r²SCAN+rVV10 relaxed it, with its middle held. A reconstruction may have been missed.", "The remaining notes are on the crystal's structure and ground state.", "The gap in r²SCAN+rVV10 is typically 20 to 30% too narrow, by our tests.", "r²SCAN+rVV10 can choose the wrong magnetic order, or give one to a crystal that really has none."], "caution": "The crystal's structure or ground state is in some doubt; see the notes after the results.", "values": {"surface_energy_J_per_m2": 0.48, "ionisation_energy_eV": 5.52, "electron_affinity_eV": 2.8, "ionisation_energy_hse06_eV": 5.86, "electron_affinity_hse06_eV": 2.44, "gap_at_face_eV": 2.36, "filled_surface_states_above_valence_top_eV": 0.36, "tensile_surface_stress_averaged_over_directions_N_per_m": -0.3, "outer_atoms_move_out_from_slab_middle_A": {"Gd": -0.44}, "moment_within_spheres_of_topmost_atoms_μB": {"Gd": 6.95}, "their_moment_within_spheres_in_the_crystal_μB": {"Gd": 6.98}}, "structure": {"cell": {"a": 6.497, "b": 6.655, "c": 8.528, "beta": 107.82}, "sites": [["K", "2a", 0.2378, 0, 0.437], ["Gd", "2a", 0.2701, 0.0151, 0.9472], ["Ge", "2a", 0.2788, 0.4811, 0.1794], ["S", "2a", 0.0785, 0.4787, 0.3428], ["S", "2a", 0.0707, 0.4206, 0.9252], ["S", "2a", 0.4726, 0.7418, 0.7749], ["S", "2a", 0.4847, 0.7519, 0.2085]], "relaxed_in": "r²SCAN+rVV10", "starting_structure": "a calculated one from the Materials Project", "slab": {"atoms": 42, "thickness_A": 17.6, "surface_cell": {"a": 6.66, "b": 9.0, "gamma": 90.0}}}, "ground_state": {"method": "r²SCAN+rVV10", "program": "dft", "energy_above_hull_meV_per_atom": 0, "magnetic_order": "antiferromagnetic", "kind_of_order_is_decided_in_this_method": false}, "notes_on_the_results": {"notes": ["The remaining notes are on the crystal's structure and ground state.", "The magnetic order is undecided, since the lowest states are too close to rank with confidence.", "The gap depends on the order: in r²SCAN+rVV10 and on the same k-points, another state, with a net moment of 7.0 μB per formula unit, has a gap that is 0.08 eV narrower."]}, "run_times": {"this_property": ["The learned potential PET-OMat, first guess at the structure, which DFT may not use (14 atoms): 8 s on 4 vCPUs (Intel Xeon).", "The learned potential PET-OMat, screening and relaxations of candidate slabs, 5 runs (at most 96 atoms): from 53 s (1 face) to 4.5 min (13 faces) on 16 vCPUs, summing to 10 min.", "r²SCAN+rVV10 relaxation in a fixed cell, 6 runs (spin-polarised, cell with vacuum): from 39 s (42 atoms, 9 k-points, 4 steps) to 5.5 min (112 atoms, 3 k-points, 5 steps) on 16 vCPUs, summing to 13 min.", "r²SCAN+rVV10 single point, 20 runs (spin-polarised): from 9 s (14 atoms, 48 k-points) to 12 min (56 atoms, 45 k-points, cell with vacuum) on 16 vCPUs, summing to 45 min.", "r²SCAN+rVV10 single point with band energies, 4 runs (spin-polarised): from 29 s (14 atoms, 24 k-points, bands at 1 k-point) to 10 min (112 atoms, 4 k-points, bands at 11 k-points, cell with vacuum) on 16 vCPUs (Intel Xeon), summing to 19 min.", "HSE06 single point with band energies (14 atoms, 24 k-points, bands at 1 k-point, spin-polarised): 61 s on 16 vCPUs (Intel Xeon).", "HSE06 single point, 3 runs (spin-polarised, cell with vacuum): from 93 s (28 atoms, 4 k-points) to 9.8 min (70 atoms, 2 k-points) on 16 vCPUs, summing to 13 min.", "Together these used 27 vCPU-hours.", "These runs were for 5 cuts of its faces together."]}}